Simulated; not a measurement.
{"formula": "AuSn2", "space_group": "R-3m", "property": "Bader charges", "method": {"name": "r²SCAN, with Bader's analysis of the density", "program": "our DFT code", "known_error": "In our tests on over 100 crystals, our DFT code's and VASP's mean charges of an element differed by 0.01 e in the median, and by about 0.3 e at most, in perchlorates, where our DFT code's match a calculation with all the electrons."}, "notes": ["A Bader charge is not an oxidation state: in a salt it's usually smaller, and in an alloy it also counts how the atoms share the space.", "Our own script averages the atoms' charges, and gives any maximum of the density on a bond between two like atoms of a non-metal or metalloid to those atoms.", "Electrons between the atoms, as in an electride, count as an atom's unless the density has a maximum there.", "The values leave out spin–orbit coupling.", "The remaining notes are on the crystal's structure and ground state.", "r²SCAN puts grey tin, the reference for Sn, about 0.1 eV per atom too far below white tin, the metal (against the real difference in Mehl et al., arXiv:2010.07168). So a metal's formation energy can be about 0.1 eV too high for each Sn atom, as our fit to measured intermetallics also finds, with a wide scatter. That changes its energy above the hull only where elemental Sn is a competing phase."], "values": {"mean_charges_e": {"Au": -0.92, "Sn": 0.46}, "mean_basin_volumes_Å3": {"Au": 25.5, "Sn": 24.9}}, "structure": {"cell": {"a": 4.963, "c": 10.596}, "sites": [["Au", "3a", 0, 0, 0], ["Sn", "6c", 0, 0, 0.2642]], "relaxed_in": "r²SCAN", "starting_structure": "a calculated one from the Alexandria database"}, "ground_state": {"method": "r²SCAN", "program": "our DFT code", "energy_above_hull_meV_per_atom": 60, "magnetic_order": "none"}, "notes_on_the_results": {"notes": ["The remaining notes are on the crystal's structure and ground state.", "Another structure of this formula, a measured one (COD 7209398) in space group Pbca, lies 51 meV per atom below the crystal."]}, "run_times": {"this_property": ["Our DFT code, r²SCAN single point with Bader charges (3 atoms, 15×15×15 k-mesh): 29 s on 4 vCPUs (Intel Xeon)."]}}